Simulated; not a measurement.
{"formula": "Pd4AgB", "space_group": "Immm", "property": "Bader charges", "method": {"name": "r²SCAN, with Bader's analysis of the density", "program": "our DFT code", "known_error": "In our tests on over 100 crystals, our DFT code's and VASP's mean charges of an element differed by 0.01 e in the median, and by about 0.3 e at most, in perchlorates, where our DFT code's match a calculation with all the electrons."}, "notes": ["Sites are numbered by element in the order of the structure's list, and are given only where an element's atoms differ by 0.05 e or more.", "A Bader charge is not an oxidation state: in a salt it's usually smaller, and in an alloy it also counts how the atoms share the space.", "Our own script averages the atoms' charges, and gives any maximum of the density on a bond between two like atoms of a non-metal or metalloid to those atoms.", "Electrons between the atoms, as in an electride, count as an atom's unless the density has a maximum there."], "structure": {"cell": {"a": 4.842, "b": 5.559, "c": 12.624}, "sites": [["Pd", "4g", 0, 0.2567, 0], ["Pd", "4i", 0, 0, 0.1904], ["Pd", "8l", 0, 0.2486, 0.386], ["Ag", "4j", 0.5, 0, 0.3065], ["B", "4e", 0.3124, 0, 0]], "relaxed_in": "r²SCAN", "starting_structure": "a calculated one from the Alexandria database"}, "values": {"mean_charges_e": {"Pd": -0.1, "Ag": 0.1, "B": 0.29}, "charges_of_unlike_sites_e": {"Pd1": -0.15, "Pd2": -0.07, "Pd3": -0.08}, "mean_basin_volumes_Å3": {"Pd": 15.8, "Ag": 15.9, "B": 6.0}}, "ground_state": {"method": "r²SCAN", "program": "our DFT code", "energy_above_hull_meV_per_atom": 79, "magnetic_order": "none"}, "run_times": {"this_property": ["Our DFT code, r²SCAN single point with Bader charges (12 atoms, 480 k-points): 38 s on 4 vCPUs (Intel Xeon)."]}}